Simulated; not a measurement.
{"series": "A molecule breaks one of a surface atom's bonds (the proton's relay: none; the surface: α-quartz SiO₂(0001) with 9.7 geminal silanols per nm²; the site: 1; the bond: to *O (a back bond); the atom's end groups: (OH)₂; the atom's bonds to the solid: 2)", "what_changes": "the etchant", "about": "These values are gathered from the members' own records, and the series may have further members that aren't given here. A pair of members is compared in the methods that have both. The methods disagree on it if two put it in opposite orders, each by more than any stated margin, and it's otherwise too close to tell if one is within that margin. Signs are counted likewise. A percentage is null where the mean size is within the margin. Agreement between methods doesn't show that they're right.", "quantities": [{"quantity": "the barrier from the lowest earlier minimum on the surface to the saddle, in eV", "methods_and_checks": ["Plane-wave PAW DFT on slabs in VASP 6.6.1, with no zero-point terms. A learned potential proposed the structures, r²SCAN+rVV10 converged them, and any other method is a single point on those. Where 17 saddles from the same search were set against experiments, mostly for small molecules on silicon and metals, r²SCAN+rVV10's energy from the gas was off by 0.38 eV on average (70% of their mean size), and too low in 16. Against seven measured activation energies of eliminations from silanes, halodisilanes and germanes in the gas, r²SCAN+rVV10 with zero-point terms was off by 0.18 eV on average (8%), and missed our mark on the changes between like reactions (0.28 eV off, or about 100% of their mean size). On those molecules ωB97M-V (7%) and CCSD(T) (5%) met our marks. The highest step of one atom's removal didn't predict the measured activation energies of eight whole etches of Si and SiO₂, and missed our mark. Three of those, all by halogens or their atoms, had a stage for which no path to a stable product was found, and the other five were off by 0.8 eV on average (about 80%). These checks, and any counts of repeated searches, are from calculations in our DFT code, another code. The quickest 26 of 28 steps that were searched afresh in both codes had the same sort of outcome, though in one a search found only a part of the path. Their r²SCAN+rVV10 barriers and other energies differed by a mean 0.018 eV (under 2%), and by at most 0.05 eV but for two reaction energies (0.13 and 0.28 eV), whose searches probably found different products. The other 2 weren't compared. RPBE has no dispersion term, so can put a state that dispersion binds, as it does a large adsorbed molecule, far too high. The methods' agreement is therefore also counted without it. A value “on a cluster” is a hybrid's on the slab, corrected to the named method on a cluster that is cut from it, and so isn't independent of that hybrid's."], "members": [{"member": "HCOOH", "r²SCAN+rVV10": 2.11, "CCSD(T) on a cluster": 2.28, "HSE06-D3(BJ)": 2.3, "rev-vdW-DF2": 2.19, "RPBE": 2.66, "ωB97M-V on a cluster": 2.22}, {"member": "H₃PO₄", "r²SCAN+rVV10": 1.8, "CCSD(T) on a cluster": 1.99, "HSE06-D3(BJ)": 1.95, "rev-vdW-DF2": 1.86, "RPBE": 2.36, "ωB97M-V on a cluster": 1.93}], "agreement": {"margin": 0.03, "all methods but CCSD(T) on a cluster and RPBE and ωB97M-V on a cluster": {"on_each_member's_sign": {"agree": 2, "disagree": 0}, "on_each_pair's_order": {"agree": 1, "disagree": 0}}, "all methods": {"on_each_member's_sign": {"agree": 2, "disagree": 0}, "on_each_pair's_order": {"agree": 1, "disagree": 0}}, "HSE06-D3(BJ) against r²SCAN+rVV10": {"on_each_member's_sign": {"agree": 2, "disagree": 0}, "on_each_pair's_order": {"agree": 1, "disagree": 0}, "mean_difference": 0.17, "mean_absolute_difference_as_percent_of_the_mean_size": 8.7, "mean_absolute_difference_in_changes_between_members_as_percent_of_their_mean_size": 12.9}, "rev-vdW-DF2 against r²SCAN+rVV10": {"on_each_member's_sign": {"agree": 2, "disagree": 0}, "on_each_pair's_order": {"agree": 1, "disagree": 0}, "mean_difference": 0.07, "mean_absolute_difference_as_percent_of_the_mean_size": 3.6, "mean_absolute_difference_in_changes_between_members_as_percent_of_their_mean_size": 6.5}, "CCSD(T) on a cluster against r²SCAN+rVV10": {"on_each_member's_sign": {"agree": 2, "disagree": 0}, "on_each_pair's_order": {"agree": 1, "disagree": 0}, "mean_difference": 0.18, "mean_absolute_difference_as_percent_of_the_mean_size": 9.2, "mean_absolute_difference_in_changes_between_members_as_percent_of_their_mean_size": 6.5}, "RPBE against r²SCAN+rVV10": {"on_each_member's_sign": {"agree": 2, "disagree": 0}, "on_each_pair's_order": {"agree": 1, "disagree": 0}, "mean_difference": 0.555, "mean_absolute_difference_as_percent_of_the_mean_size": 28.4, "mean_absolute_difference_in_changes_between_members_as_percent_of_their_mean_size": 3.2}, "ωB97M-V on a cluster against r²SCAN+rVV10": {"on_each_member's_sign": {"agree": 2, "disagree": 0}, "on_each_pair's_order": {"agree": 1, "disagree": 0}, "mean_difference": 0.12, "mean_absolute_difference_as_percent_of_the_mean_size": 6.1, "mean_absolute_difference_in_changes_between_members_as_percent_of_their_mean_size": 6.5}}}, {"quantity": "the largest rise on the whole way from the reactants to the products, any desorption included, in eV", "methods_and_checks": ["Plane-wave PAW DFT on slabs in VASP 6.6.1, with no zero-point terms. A learned potential proposed the structures, r²SCAN+rVV10 converged them, and any other method is a single point on those. Where 17 saddles from the same search were set against experiments, mostly for small molecules on silicon and metals, r²SCAN+rVV10's energy from the gas was off by 0.38 eV on average (70% of their mean size), and too low in 16. Against seven measured activation energies of eliminations from silanes, halodisilanes and germanes in the gas, r²SCAN+rVV10 with zero-point terms was off by 0.18 eV on average (8%), and missed our mark on the changes between like reactions (0.28 eV off, or about 100% of their mean size). On those molecules ωB97M-V (7%) and CCSD(T) (5%) met our marks. The highest step of one atom's removal didn't predict the measured activation energies of eight whole etches of Si and SiO₂, and missed our mark. Three of those, all by halogens or their atoms, had a stage for which no path to a stable product was found, and the other five were off by 0.8 eV on average (about 80%). These checks, and any counts of repeated searches, are from calculations in our DFT code, another code. The quickest 26 of 28 steps that were searched afresh in both codes had the same sort of outcome, though in one a search found only a part of the path. Their r²SCAN+rVV10 barriers and other energies differed by a mean 0.018 eV (under 2%), and by at most 0.05 eV but for two reaction energies (0.13 and 0.28 eV), whose searches probably found different products. The other 2 weren't compared. RPBE has no dispersion term, so can put a state that dispersion binds, as it does a large adsorbed molecule, far too high. The methods' agreement is therefore also counted without it. A value “on a cluster” is a hybrid's on the slab, corrected to the named method on a cluster that is cut from it, and so isn't independent of that hybrid's."], "members": [{"member": "HCOOH", "r²SCAN+rVV10": 2.11, "CCSD(T) on a cluster": 2.28, "HSE06-D3(BJ)": 2.3, "rev-vdW-DF2": 2.19, "RPBE": 2.66, "ωB97M-V on a cluster": 2.22}, {"member": "H₃PO₄", "r²SCAN+rVV10": 1.8, "CCSD(T) on a cluster": 1.99, "HSE06-D3(BJ)": 1.95, "rev-vdW-DF2": 1.86, "RPBE": 2.36, "ωB97M-V on a cluster": 1.93}], "agreement": {"margin": 0.03, "all methods but CCSD(T) on a cluster and RPBE and ωB97M-V on a cluster": {"on_each_member's_sign": {"agree": 2, "disagree": 0}, "on_each_pair's_order": {"agree": 1, "disagree": 0}}, "all methods": {"on_each_member's_sign": {"agree": 2, "disagree": 0}, "on_each_pair's_order": {"agree": 1, "disagree": 0}}, "HSE06-D3(BJ) against r²SCAN+rVV10": {"on_each_member's_sign": {"agree": 2, "disagree": 0}, "on_each_pair's_order": {"agree": 1, "disagree": 0}, "mean_difference": 0.17, "mean_absolute_difference_as_percent_of_the_mean_size": 8.7, "mean_absolute_difference_in_changes_between_members_as_percent_of_their_mean_size": 12.9}, "rev-vdW-DF2 against r²SCAN+rVV10": {"on_each_member's_sign": {"agree": 2, "disagree": 0}, "on_each_pair's_order": {"agree": 1, "disagree": 0}, "mean_difference": 0.07, "mean_absolute_difference_as_percent_of_the_mean_size": 3.6, "mean_absolute_difference_in_changes_between_members_as_percent_of_their_mean_size": 6.5}, "CCSD(T) on a cluster against r²SCAN+rVV10": {"on_each_member's_sign": {"agree": 2, "disagree": 0}, "on_each_pair's_order": {"agree": 1, "disagree": 0}, "mean_difference": 0.18, "mean_absolute_difference_as_percent_of_the_mean_size": 9.2, "mean_absolute_difference_in_changes_between_members_as_percent_of_their_mean_size": 6.5}, "RPBE against r²SCAN+rVV10": {"on_each_member's_sign": {"agree": 2, "disagree": 0}, "on_each_pair's_order": {"agree": 1, "disagree": 0}, "mean_difference": 0.555, "mean_absolute_difference_as_percent_of_the_mean_size": 28.4, "mean_absolute_difference_in_changes_between_members_as_percent_of_their_mean_size": 3.2}, "ωB97M-V on a cluster against r²SCAN+rVV10": {"on_each_member's_sign": {"agree": 2, "disagree": 0}, "on_each_pair's_order": {"agree": 1, "disagree": 0}, "mean_difference": 0.12, "mean_absolute_difference_as_percent_of_the_mean_size": 6.1, "mean_absolute_difference_in_changes_between_members_as_percent_of_their_mean_size": 6.5}}}, {"quantity": "the saddle's energy from the gas, in eV", "methods_and_checks": ["Plane-wave PAW DFT on slabs in VASP 6.6.1, with no zero-point terms. A learned potential proposed the structures, r²SCAN+rVV10 converged them, and any other method is a single point on those. Where 17 saddles from the same search were set against experiments, mostly for small molecules on silicon and metals, r²SCAN+rVV10's energy from the gas was off by 0.38 eV on average (70% of their mean size), and too low in 16. Against seven measured activation energies of eliminations from silanes, halodisilanes and germanes in the gas, r²SCAN+rVV10 with zero-point terms was off by 0.18 eV on average (8%), and missed our mark on the changes between like reactions (0.28 eV off, or about 100% of their mean size). On those molecules ωB97M-V (7%) and CCSD(T) (5%) met our marks. The highest step of one atom's removal didn't predict the measured activation energies of eight whole etches of Si and SiO₂, and missed our mark. Three of those, all by halogens or their atoms, had a stage for which no path to a stable product was found, and the other five were off by 0.8 eV on average (about 80%). These checks, and any counts of repeated searches, are from calculations in our DFT code, another code. The quickest 26 of 28 steps that were searched afresh in both codes had the same sort of outcome, though in one a search found only a part of the path. Their r²SCAN+rVV10 barriers and other energies differed by a mean 0.018 eV (under 2%), and by at most 0.05 eV but for two reaction energies (0.13 and 0.28 eV), whose searches probably found different products. The other 2 weren't compared. RPBE has no dispersion term, so can put a state that dispersion binds, as it does a large adsorbed molecule, far too high. The methods' agreement is therefore also counted without it. A value “on a cluster” is a hybrid's on the slab, corrected to the named method on a cluster that is cut from it, and so isn't independent of that hybrid's."], "members": [{"member": "HCOOH", "r²SCAN+rVV10": 1.5, "CCSD(T) on a cluster": 1.71, "HSE06-D3(BJ)": 1.69, "rev-vdW-DF2": 1.61, "RPBE": 2.4, "ωB97M-V on a cluster": 1.65}, {"member": "H₃PO₄", "r²SCAN+rVV10": 0.77, "CCSD(T) on a cluster": 0.99, "HSE06-D3(BJ)": 0.92, "rev-vdW-DF2": 0.9, "RPBE": 2.0, "ωB97M-V on a cluster": 0.93}], "agreement": {"margin": 0.03, "all methods but CCSD(T) on a cluster and RPBE and ωB97M-V on a cluster": {"on_each_member's_sign": {"agree": 2, "disagree": 0}, "on_each_pair's_order": {"agree": 1, "disagree": 0}}, "all methods": {"on_each_member's_sign": {"agree": 2, "disagree": 0}, "on_each_pair's_order": {"agree": 1, "disagree": 0}}, "HSE06-D3(BJ) against r²SCAN+rVV10": {"on_each_member's_sign": {"agree": 2, "disagree": 0}, "on_each_pair's_order": {"agree": 1, "disagree": 0}, "mean_difference": 0.17, "mean_absolute_difference_as_percent_of_the_mean_size": 15.0, "mean_absolute_difference_in_changes_between_members_as_percent_of_their_mean_size": 5.5}, "rev-vdW-DF2 against r²SCAN+rVV10": {"on_each_member's_sign": {"agree": 2, "disagree": 0}, "on_each_pair's_order": {"agree": 1, "disagree": 0}, "mean_difference": 0.12, "mean_absolute_difference_as_percent_of_the_mean_size": 10.6, "mean_absolute_difference_in_changes_between_members_as_percent_of_their_mean_size": 2.7}, "CCSD(T) on a cluster against r²SCAN+rVV10": {"on_each_member's_sign": {"agree": 2, "disagree": 0}, "on_each_pair's_order": {"agree": 1, "disagree": 0}, "mean_difference": 0.215, "mean_absolute_difference_as_percent_of_the_mean_size": 18.9, "mean_absolute_difference_in_changes_between_members_as_percent_of_their_mean_size": 1.4}, "RPBE against r²SCAN+rVV10": {"on_each_member's_sign": {"agree": 2, "disagree": 0}, "on_each_pair's_order": {"agree": 1, "disagree": 0}, "mean_difference": 1.06, "mean_absolute_difference_as_percent_of_the_mean_size": 93.8, "mean_absolute_difference_in_changes_between_members_as_percent_of_their_mean_size": 45.2}, "ωB97M-V on a cluster against r²SCAN+rVV10": {"on_each_member's_sign": {"agree": 2, "disagree": 0}, "on_each_pair's_order": {"agree": 1, "disagree": 0}, "mean_difference": 0.155, "mean_absolute_difference_as_percent_of_the_mean_size": 13.7, "mean_absolute_difference_in_changes_between_members_as_percent_of_their_mean_size": 1.4}}}, {"quantity": "the adsorption energy, in eV", "methods_and_checks": ["Plane-wave PAW DFT on slabs in VASP 6.6.1, with no zero-point terms. A learned potential proposed the structures, r²SCAN+rVV10 converged them, and any other method is a single point on those. Where 17 saddles from the same search were set against experiments, mostly for small molecules on silicon and metals, r²SCAN+rVV10's energy from the gas was off by 0.38 eV on average (70% of their mean size), and too low in 16. Against seven measured activation energies of eliminations from silanes, halodisilanes and germanes in the gas, r²SCAN+rVV10 with zero-point terms was off by 0.18 eV on average (8%), and missed our mark on the changes between like reactions (0.28 eV off, or about 100% of their mean size). On those molecules ωB97M-V (7%) and CCSD(T) (5%) met our marks. The highest step of one atom's removal didn't predict the measured activation energies of eight whole etches of Si and SiO₂, and missed our mark. Three of those, all by halogens or their atoms, had a stage for which no path to a stable product was found, and the other five were off by 0.8 eV on average (about 80%). These checks, and any counts of repeated searches, are from calculations in our DFT code, another code. The quickest 26 of 28 steps that were searched afresh in both codes had the same sort of outcome, though in one a search found only a part of the path. Their r²SCAN+rVV10 barriers and other energies differed by a mean 0.018 eV (under 2%), and by at most 0.05 eV but for two reaction energies (0.13 and 0.28 eV), whose searches probably found different products. The other 2 weren't compared. RPBE has no dispersion term, so can put a state that dispersion binds, as it does a large adsorbed molecule, far too high. The methods' agreement is therefore also counted without it. A value “on a cluster” is a hybrid's on the slab, corrected to the named method on a cluster that is cut from it, and so isn't independent of that hybrid's."], "members": [{"member": "HCOOH", "r²SCAN+rVV10": -0.61, "CCSD(T) on a cluster": -0.58, "HSE06-D3(BJ)": -0.61, "rev-vdW-DF2": -0.57, "RPBE": -0.27, "ωB97M-V on a cluster": -0.57}, {"member": "H₃PO₄", "r²SCAN+rVV10": -1.04, "CCSD(T) on a cluster": -1.0, "HSE06-D3(BJ)": -1.03, "rev-vdW-DF2": -0.96, "RPBE": -0.37, "ωB97M-V on a cluster": -1.0}], "agreement": {"margin": 0.03, "all methods but CCSD(T) on a cluster and RPBE and ωB97M-V on a cluster": {"on_each_member's_sign": {"agree": 2, "disagree": 0}, "on_each_pair's_order": {"agree": 1, "disagree": 0}}, "all methods": {"on_each_member's_sign": {"agree": 2, "disagree": 0}, "on_each_pair's_order": {"agree": 1, "disagree": 0}}, "HSE06-D3(BJ) against r²SCAN+rVV10": {"on_each_member's_sign": {"agree": 2, "disagree": 0}, "on_each_pair's_order": {"agree": 1, "disagree": 0}, "mean_difference": 0.005, "mean_absolute_difference_as_percent_of_the_mean_size": 0.6, "mean_absolute_difference_in_changes_between_members_as_percent_of_their_mean_size": 2.3}, "rev-vdW-DF2 against r²SCAN+rVV10": {"on_each_member's_sign": {"agree": 2, "disagree": 0}, "on_each_pair's_order": {"agree": 1, "disagree": 0}, "mean_difference": 0.06, "mean_absolute_difference_as_percent_of_the_mean_size": 7.3, "mean_absolute_difference_in_changes_between_members_as_percent_of_their_mean_size": 9.3}, "CCSD(T) on a cluster against r²SCAN+rVV10": {"on_each_member's_sign": {"agree": 2, "disagree": 0}, "on_each_pair's_order": {"agree": 1, "disagree": 0}, "mean_difference": 0.035, "mean_absolute_difference_as_percent_of_the_mean_size": 4.2, "mean_absolute_difference_in_changes_between_members_as_percent_of_their_mean_size": 2.3}, "RPBE against r²SCAN+rVV10": {"on_each_member's_sign": {"agree": 2, "disagree": 0}, "on_each_pair's_order": {"agree": 1, "disagree": 0}, "mean_difference": 0.505, "mean_absolute_difference_as_percent_of_the_mean_size": 61.2, "mean_absolute_difference_in_changes_between_members_as_percent_of_their_mean_size": 76.7}, "ωB97M-V on a cluster against r²SCAN+rVV10": {"on_each_member's_sign": {"agree": 2, "disagree": 0}, "on_each_pair's_order": {"agree": 1, "disagree": 0}, "mean_difference": 0.04, "mean_absolute_difference_as_percent_of_the_mean_size": 4.8, "mean_absolute_difference_in_changes_between_members_as_percent_of_their_mean_size": 0.0}}}, {"quantity": "the reaction energy, in eV", "methods_and_checks": ["Plane-wave PAW DFT on slabs in VASP 6.6.1, with no zero-point terms. A learned potential proposed the structures, r²SCAN+rVV10 converged them, and any other method is a single point on those. Where 17 saddles from the same search were set against experiments, mostly for small molecules on silicon and metals, r²SCAN+rVV10's energy from the gas was off by 0.38 eV on average (70% of their mean size), and too low in 16. Against seven measured activation energies of eliminations from silanes, halodisilanes and germanes in the gas, r²SCAN+rVV10 with zero-point terms was off by 0.18 eV on average (8%), and missed our mark on the changes between like reactions (0.28 eV off, or about 100% of their mean size). On those molecules ωB97M-V (7%) and CCSD(T) (5%) met our marks. The highest step of one atom's removal didn't predict the measured activation energies of eight whole etches of Si and SiO₂, and missed our mark. Three of those, all by halogens or their atoms, had a stage for which no path to a stable product was found, and the other five were off by 0.8 eV on average (about 80%). These checks, and any counts of repeated searches, are from calculations in our DFT code, another code. The quickest 26 of 28 steps that were searched afresh in both codes had the same sort of outcome, though in one a search found only a part of the path. Their r²SCAN+rVV10 barriers and other energies differed by a mean 0.018 eV (under 2%), and by at most 0.05 eV but for two reaction energies (0.13 and 0.28 eV), whose searches probably found different products. The other 2 weren't compared. RPBE has no dispersion term, so can put a state that dispersion binds, as it does a large adsorbed molecule, far too high. The methods' agreement is therefore also counted without it. A value “on a cluster” is a hybrid's on the slab, corrected to the named method on a cluster that is cut from it, and so isn't independent of that hybrid's."], "members": [{"member": "HCOOH", "note": "It's to the lowest product found, which is at another bond or site than the path. The path's own is +1.02 eV in r²SCAN+rVV10.", "r²SCAN+rVV10": 0.17, "HSE06-D3(BJ)": 0.32, "rev-vdW-DF2": 0.27, "RPBE": 0.8}, {"member": "H₃PO₄", "note": "It's to the lowest product found, which is at another bond or site than the path. The path's own is +0.01 eV in r²SCAN+rVV10. ", "r²SCAN+rVV10": -0.63, "HSE06-D3(BJ)": -0.53, "rev-vdW-DF2": -0.47, "RPBE": 0.43}], "agreement": {"margin": 0.03, "all methods but RPBE": {"on_each_member's_sign": {"agree": 2, "disagree": 0}, "on_each_pair's_order": {"agree": 1, "disagree": 0}}, "all methods": {"on_each_member's_sign": {"agree": 1, "disagree": 1}, "on_each_pair's_order": {"agree": 1, "disagree": 0}}, "HSE06-D3(BJ) against r²SCAN+rVV10": {"on_each_member's_sign": {"agree": 2, "disagree": 0}, "on_each_pair's_order": {"agree": 1, "disagree": 0}, "mean_difference": 0.125, "mean_absolute_difference_as_percent_of_the_mean_size": 31.2, "mean_absolute_difference_in_changes_between_members_as_percent_of_their_mean_size": 6.3}, "rev-vdW-DF2 against r²SCAN+rVV10": {"on_each_member's_sign": {"agree": 2, "disagree": 0}, "on_each_pair's_order": {"agree": 1, "disagree": 0}, "mean_difference": 0.13, "mean_absolute_difference_as_percent_of_the_mean_size": 32.5, "mean_absolute_difference_in_changes_between_members_as_percent_of_their_mean_size": 7.5}, "RPBE against r²SCAN+rVV10": {"on_each_member's_sign": {"agree": 1, "disagree": 1}, "on_each_pair's_order": {"agree": 1, "disagree": 0}, "mean_difference": 0.845, "mean_absolute_difference_as_percent_of_the_mean_size": 211.2, "mean_absolute_difference_in_changes_between_members_as_percent_of_their_mean_size": 53.8}}}]}